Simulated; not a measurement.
{"formula": "CuAl2", "space_group": "I4/mcm", "property": "the elastic constants, and the bulk, shear and Young's moduli", "method": {"name": "small strains, starting from the crystal as relaxed in vdW-DF2", "program": "VASP 6.6.1", "run_in": "vdW-DF2", "as_run": ["VASP strained the relaxed crystal, in vdW-DF2."], "in_general": "The cell is strained slightly along each independent direction, its atoms are relaxed, and the elastic constants are read from the stresses, in the ground state's own method and magnetic order. The moduli are Hill's means for a dense polycrystal at 0 K. They say how a perfect crystal gives at first, and nothing of when it yields or breaks. Our DFT code, VASP or ABINIT gives the forces and stresses, and our own scripts fit the constants to them. Outside our DFT code they also relax the atoms, and they correct VASP's stress for its cutoff."}, "notes": ["VASP strained the relaxed crystal, in vdW-DF2."], "caution": "Some of these results are doubtful; see the notes after them.", "structure": {"cell": {"a": 6.194, "c": 4.952}, "sites": [["Cu", "4a", 0, 0, 0.25], ["Al", "8h", 0.1556, 0.6556, 0]], "relaxed_in": "vdW-DF2", "starting_structure": "a measured one from the Crystallography Open Database"}, "values": {"bulk_modulus_in_GPa": 75, "shear_modulus_in_GPa": 26, "Young's_modulus_in_GPa": 69}, "notes_on_the_results": {"notes": ["Elastic constants in GPa (atoms relaxed under strains of about 2%, x along a and y in the plane of a and b): C₁₁ = 135, C₁₂ = 49.0, C₁₃ = 41.0, C₃₃ = 143, C₄₄ = 13.3, C₆₆ = 27.2.", "A polycrystal, by Hill's mean: bulk modulus 75.1 GPa, shear modulus 25.7 GPa, Young's modulus 69.1 GPa, Poisson's ratio 0.35. The crystal is so anisotropic that the mean is only a rough guide, since Reuss's and Voigt's bounds put the shear modulus between 21.7 and 29.6 GPa."]}, "run_times": {"this_calculation": ["The learned potential PET-OMat, finite-difference Hessian to precondition DFT's relaxation, 4 runs (6 atoms): 12 to 15 s each on 4 vCPUs (AMD EPYC), summing to 54 s.", "VASP, vdW-DF2 relaxation in a fixed cell for the elastic constants, 4 runs (6 atoms, 14×14×14 k-mesh, 3 steps): 4.7 to 8.9 min each on 16 vCPUs, summing to 27 min.", "Together these used 7.2 vCPU-hours."]}}